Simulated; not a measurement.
{"material": "amorphous Si₀.₅Y₀.₅O₁.₀₇N₀.₄₆ on GaN", "family": "amorphous insulators on GaN and silicon carbide", "design": {"channel": "GaN", "host": "Si", "guest": "Y", "share": 0.5, "nitrogen": 0.3}, "what": "one cell of amorphous Si₀.₅Y₀.₅O₁.₀₇N₀.₄₆", "formula": "Y22N20O47Si22", "method": "Quenched from the melt with the learned potential PET-MAD, which also gave the vibrations, and relaxed with its cell in r²SCAN (our DFT code). The gap with vibrations is from one snapshot, so its difference from the gap at rest is noisy. A gap is at Γ. It passes over one filled level for every 20 anions, and up to as many empty ones that are spread over fewer than ten atoms. The optical permittivity is from r²SCAN in VASP.", "check_against_measurements": {"summary": "Barriers for holes were compared with 18 photoemission values from three groups, mostly of simple oxides on GaN. A change of insulator within one group's values was 0.63 eV off, against 1.03 eV for predicting no change, but among the metal oxides alone it was hardly better than predicting no change. Barriers for electrons failed the same check (1.6 eV off, no better than no change), and oxynitrides, the interface's own dipole and the other properties are unchecked.", "properties": {"barrier for holes": {"bar": "missed, with an error in a change of 0.63 eV, where 0.5 was allowed and predicting no change gives 1.03", "least_change_taken_as_resolved": "0.65 eV"}}, "failed": {"barrier for electrons": "an error in a change of 1.63 eV, against a bar of 0.50 and 1.60 for predicting no change"}}, "known_limit": "Against 12 measured cases on GaN and SiC, ten of this method's conduction edges were within about 0.8 eV, as often high as low. MgO's was about 3 eV too low, and that of an oxide of Al and Ti 1.5 eV too high. So a change in the barrier for electrons between insulators was no better than predicting none.", "caveats": ["By our own rule, a cell is partly crystallised if its cations' strongest Bragg peak is over half a perfect crystal's. Glassy ones have 0.15 to 0.4 of it, and some lie between.", "The hybrid's gaps of these glasses can miss those of real films by about 2 eV either way. Silica's is 9.9 eV against a measured 8.9 (Afanas'ev and Stesmans, 2000), and MgO's barriers on GaN are 2.3 eV for holes and 0.1 for electrons, against a measured 1.2 and 2.8 (Supardan and colleagues, 2019)."], "quench_ps": 13.8, "partly_crystallised": false, "density_g_cm3": 3.848, "optical_permittivity_zz": 3.533, "gap_ev": {"r2scan": 3.469, "hse06": 4.331, "dielectric_dependent_pbe0": 5.337, "dielectric_dependent_pbe0_with_vibrations": 5.337}, "cations": {"Si": {"anions_around": 3.955, "median_bond_angstrom": 1.665}, "Y": {"anions_around": 6.318, "median_bond_angstrom": 2.343}}, "largest_force_left_ev_angstrom": 0.045, "structure_from_learned_potential": {"lattice_angstrom": [[11.606, 0.0, 0.0], [0.0, 11.606, 0.0], [0.0, 0.0, 11.606]], "sites_fractional": [["O", 0.5155, 0.8005, 0.4034], ["O", 0.7011, 0.1279, 0.5367], ["O", 0.8869, 0.5028, 0.4402], ["N", 0.6461, 0.608, 0.519], ["Si", 0.1532, 0.6108, 0.3655], ["Si", 0.4302, 0.9032, 0.3518], ["Si", 0.7531, 0.4249, 0.9903], ["Y", 0.4882, 0.8631, 0.0713], ["N", 0.9379, 0.4871, 0.7417], ["O", 0.4856, 0.1871, 0.5728], ["N", 0.1404, 0.5885, 0.9755], ["Y", 0.609, 0.1081, 0.2011], ["Y", 0.9684, 0.6285, 0.0694], ["O", 0.8155, 0.1085, 0.8849], ["O", 0.5613, 0.8265, 0.6498], ["Y", 0.8136, 0.967, 0.0261], ["Si", 0.5197, 0.3794, 0.2285], ["O", 0.0345, 0.6903, 0.3845], ["O", 0.7759, 0.1475, 0.1062], ["Si", 0.2123, 0.3018, 0.7332], ["O", 0.4477, 0.0512, 0.1061], ["Si", 0.8062, 0.1048, 0.4492], ["O", 0.5452, 0.4898, 0.6912], ["Si", 0.4299, 0.4593, 0.7703], ["O", 0.9913, 0.194, 0.0071], ["N", 0.2497, 0.8473, 0.7268], ["Si", 0.007, 0.6141, 0.7529], ["O", 0.6555, 0.9444, 0.1076], ["O", 0.7249, 0.3185, 0.9114], ["N", 0.872, 0.4102, 0.0669], ["O", 0.4207, 0.4769, 0.2459], ["O", 0.9311, 0.026, 0.2091], ["N", 0.1334, 0.3645, 0.845], ["Si", 0.9828, 0.3152, 0.0885], ["O", 0.4539, 0.4937, 0.4768], ["O", 0.3812, 0.8453, 0.2332], ["N", 0.1275, 0.4707, 0.3799], ["O", 0.5117, 0.0168, 0.3378], ["O", 0.3057, 0.828, 0.9904], ["Y", 0.2431, 0.412, 0.2288], ["Y", 0.1132, 0.1087, 0.1916], ["Y", 0.5334, 0.6161, 0.326], ["O", 0.5129, 0.338, 0.0931], ["Y", 0.133, 0.7692, 0.5935], ["O", 0.5923, 0.6962, 0.1563], ["O", 0.2743, 0.3167, 0.4157], ["O", 0.4824, 0.3805, 0.874], ["N", 0.3653, 0.2083, 0.9597], ["Y", 0.2544, 0.6952, 0.8617], ["N", 0.1, 0.315, 0.6317], ["Y", 0.4504, 0.1923, 0.7759], ["Si", 0.6534, 0.6642, 0.0333], ["Y", 0.4002, 0.9205, 0.6394], ["O", 0.9289, 0.1582, 0.4985], ["N", 0.874, 0.5911, 0.2322], ["O", 0.8091, 0.9624, 0.4378], ["O", 0.2338, 0.6527, 0.4753], ["Y", 0.2027, 0.8001, 0.1491], ["Si", 0.3363, 0.1298, 0.0781], ["O", 0.9589, 0.6927, 0.6424], ["Y", 0.052, 0.0952, 0.6383], ["Si", 0.9591, 0.1443, 0.8754], ["Si", 0.8588, 0.1507, 0.2189], ["O", 0.7542, 0.675, 0.7669], ["N", 0.0475, 0.0466, 0.8236], ["O", 0.1473, 0.9351, 0.2836], ["Y", 0.0698, 0.295, 0.4338], ["O", 0.9563, 0.6901, 0.8661], ["N", 0.335, 0.3768, 0.7007], ["N", 0.1099, 0.3793, 0.09], ["Y", 0.383, 0.1685, 0.4042], ["Si", 0.1678, 0.4461, 0.9726], ["O", 0.3998, 0.5898, 0.8077], ["O", 0.1433, 0.6174, 0.7254], ["Si", 0.5725, 0.4865, 0.5493], ["O", 0.2234, 0.0439, 0.0548], ["O", 0.2903, 0.2033, 0.1928], ["O", 0.6339, 0.4514, 0.2655], ["Si", 0.6216, 0.2265, 0.5926], ["Si", 0.9038, 0.6244, 0.3651], ["Y", 0.8211, 0.5685, 0.6042], ["Si", 0.7662, 0.2263, 0.8147], ["Si", 0.0108, 0.3636, 0.7498], ["Si", 0.1825, 0.9816, 0.4156], ["N", 0.965, 0.2566, 0.2272], ["N", 0.6626, 0.5288, 0.9913], ["N", 0.9146, 0.2519, 0.7776], ["Y", 0.9572, 0.8768, 0.3387], ["Si", 0.825, 0.747, 0.8646], ["O", 0.8175, 0.8815, 0.8587], ["N", 0.6481, 0.2177, 0.7339], ["Y", 0.8187, 0.4167, 0.2689], ["N", 0.7658, 0.1694, 0.3259], ["N", 0.0784, 0.9368, 0.5052], ["O", 0.7883, 0.7196, 0.0048], ["O", 0.8322, 0.7318, 0.4237], ["Si", 0.4148, 0.3394, 0.991], ["Y", 0.2738, 0.4646, 0.5287], ["O", 0.4191, 0.0152, 0.7932], ["O", 0.0146, 0.7974, 0.1421], ["O", 0.3113, 0.4321, 0.0142], ["Y", 0.2376, 0.9978, 0.8611], ["O", 0.5115, 0.2588, 0.2969], ["O", 0.2445, 0.1628, 0.7269], ["Y", 0.5692, 0.6825, 0.7625], ["Y", 0.6773, 0.8162, 0.5009], ["O", 0.167, 0.1236, 0.392], ["O", 0.2127, 0.6336, 0.2414], ["O", 0.5732, 0.7419, 0.9424], ["O", 0.6412, 0.3603, 0.5381], ["N", 0.3259, 0.9571, 0.446]]}, "structure_after_r2scan": {"lattice_angstrom": [[11.686, 0.028, -0.144], [0.028, 11.465, -0.242], [-0.144, -0.242, 11.62]], "sites_fractional": [["O", 0.514, 0.8066, 0.4143], ["O", 0.6958, 0.1215, 0.5198], ["O", 0.8886, 0.4962, 0.442], ["N", 0.6398, 0.6079, 0.5247], ["Si", 0.1508, 0.6125, 0.3755], ["Si", 0.4307, 0.9033, 0.3499], ["Si", 0.749, 0.4226, 0.9915], ["Y", 0.4859, 0.8622, 0.0767], ["N", 0.9369, 0.4866, 0.7352], ["O", 0.4856, 0.1888, 0.5668], ["N", 0.1591, 0.6073, 0.9898], ["Y", 0.6082, 0.1124, 0.2019], ["Y", 0.9718, 0.6122, 0.0793], ["O", 0.8215, 0.1069, 0.8774], ["O", 0.5704, 0.831, 0.6543], ["Y", 0.8065, 0.9745, 0.0216], ["Si", 0.5152, 0.3802, 0.2315], ["O", 0.0319, 0.6914, 0.3968], ["O", 0.7737, 0.157, 0.1027], ["Si", 0.2137, 0.3062, 0.7339], ["O", 0.4413, 0.0542, 0.1105], ["Si", 0.8079, 0.105, 0.4411], ["O", 0.547, 0.4856, 0.6943], ["Si", 0.4343, 0.46, 0.773], ["O", 0.9982, 0.1967, 0.0015], ["N", 0.2533, 0.8455, 0.7214], ["Si", 0.0034, 0.6149, 0.757], ["O", 0.6522, 0.9516, 0.1021], ["O", 0.7259, 0.3177, 0.9033], ["N", 0.8673, 0.4083, 0.0692], ["O", 0.4164, 0.4789, 0.2485], ["O", 0.9288, 0.0252, 0.1966], ["N", 0.1354, 0.3741, 0.8454], ["Si", 0.984, 0.3195, 0.0862], ["O", 0.4499, 0.4902, 0.4809], ["O", 0.3826, 0.8322, 0.2342], ["N", 0.1255, 0.4717, 0.3857], ["O", 0.5124, 0.0147, 0.3298], ["O", 0.3123, 0.8303, 0.9895], ["Y", 0.2384, 0.4138, 0.2319], ["Y", 0.1133, 0.0992, 0.1847], ["Y", 0.5307, 0.6195, 0.3312], ["O", 0.5106, 0.3339, 0.0957], ["Y", 0.1198, 0.774, 0.5988], ["O", 0.5947, 0.7008, 0.1649], ["O", 0.2702, 0.317, 0.4156], ["O", 0.4814, 0.3813, 0.8781], ["N", 0.3663, 0.2037, 0.9541], ["Y", 0.2603, 0.6998, 0.8568], ["N", 0.1007, 0.3148, 0.632], ["Y", 0.4539, 0.1917, 0.767], ["Si", 0.6536, 0.6639, 0.042], ["Y", 0.4004, 0.9086, 0.6278], ["O", 0.927, 0.1595, 0.4993], ["N", 0.8715, 0.5951, 0.2407], ["O", 0.8135, 0.9609, 0.4219], ["O", 0.2313, 0.6573, 0.487], ["Y", 0.205, 0.7771, 0.1385], ["Si", 0.3328, 0.1325, 0.0734], ["O", 0.951, 0.7009, 0.6576], ["Y", 0.0576, 0.0979, 0.6318], ["Si", 0.9636, 0.1425, 0.8682], ["Si", 0.8621, 0.1551, 0.213], ["O", 0.7523, 0.6596, 0.78], ["N", 0.0519, 0.0447, 0.8123], ["O", 0.1493, 0.9289, 0.2754], ["Y", 0.0659, 0.2968, 0.4318], ["O", 0.9559, 0.678, 0.8804], ["N", 0.3358, 0.3781, 0.7027], ["N", 0.0973, 0.4072, 0.0878], ["Y", 0.3806, 0.169, 0.4008], ["Si", 0.1712, 0.4595, 0.9756], ["O", 0.4062, 0.5939, 0.8098], ["O", 0.1378, 0.619, 0.7298], ["Si", 0.5702, 0.4841, 0.5516], ["O", 0.2213, 0.0464, 0.0442], ["O", 0.2814, 0.2113, 0.185], ["O", 0.6296, 0.4525, 0.2709], ["Si", 0.6223, 0.2228, 0.5851], ["Si", 0.9029, 0.6221, 0.3765], ["Y", 0.8163, 0.5719, 0.6035], ["Si", 0.7714, 0.2237, 0.8066], ["Si", 0.012, 0.3648, 0.7479], ["Si", 0.184, 0.9805, 0.4086], ["N", 0.9723, 0.2583, 0.2219], ["N", 0.6564, 0.5243, 0.0032], ["N", 0.918, 0.2514, 0.7748], ["Y", 0.9628, 0.8702, 0.3242], ["Si", 0.8252, 0.7353, 0.8776], ["O", 0.8195, 0.8708, 0.8643], ["N", 0.6532, 0.2092, 0.7248], ["Y", 0.8134, 0.4177, 0.2673], ["N", 0.7732, 0.1761, 0.3213], ["N", 0.0836, 0.9372, 0.4977], ["O", 0.7889, 0.7135, 0.0152], ["O", 0.8302, 0.7226, 0.4477], ["Si", 0.4137, 0.3373, 0.9907], ["Y", 0.2731, 0.4664, 0.5332], ["O", 0.421, 0.0156, 0.7774], ["O", 0.0172, 0.7854, 0.15], ["O", 0.3095, 0.4284, 0.0198], ["Y", 0.2437, 0.0039, 0.8512], ["O", 0.5071, 0.2606, 0.2986], ["O", 0.2461, 0.1653, 0.7241], ["Y", 0.5724, 0.6866, 0.7633], ["Y", 0.6815, 0.8268, 0.5064], ["O", 0.1647, 0.1228, 0.3843], ["O", 0.2096, 0.6303, 0.2536], ["O", 0.5768, 0.7409, 0.9485], ["O", 0.6413, 0.3576, 0.5367], ["N", 0.3275, 0.9623, 0.4393]]}, "run_times": ["r²SCAN and HSE06 on the channel's crystal in our DFT code (4 atoms): 11 s on 16 vCPUs (Intel Xeon).", "melt, quench and vibrations of the glass with PET-MAD, 6 runs (111 atoms): 2,288 to 2,747 s each on 4 vCPUs (AMD EPYC).", "r²SCAN relaxation of the glass in our DFT code, 6 runs (111 atoms): 110 to 552 s each on 16 vCPUs (AMD EPYC, Intel Xeon).", "levels of the glass in our DFT code, once with HSE06 and twice with dielectric-dependent PBE0, 6 runs (111 atoms): 171 to 619 s each on 16 vCPUs (AMD EPYC, Intel Xeon).", "melt and quench of the insulator on the channel with PET-MAD, 10 runs (292 atoms): 843 to 2,122 s each on 16 vCPUs (AMD EPYC, Intel Xeon).", "r²SCAN relaxation of the stack in our DFT code, 10 runs (382 atoms): 373 to 959 s each on 16 vCPUs (AMD EPYC, Intel Xeon)."]}